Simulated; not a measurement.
{"formula": "KLiIrCl6", "space_group": "P-31c", "property": "refractive index and optical absorption", "method": {"name": "r²SCAN+rVV10 by independent particles, moved to HSE06's gap, without excitons, local fields, phonons or spin–orbit coupling", "program": "dft", "known_error": "We have no test on magnets, and in our tests on 54 other crystals with direct gaps over 1.2 eV, it missed the refractive index measured below the gap by 3% on average."}, "notes": ["Spin–orbit coupling, which is left out, may change the gap and this spectrum.", "The onsets share the error of HSE06's gap. In our one test on a magnet of a 4d or 5d metal HSE06's gap was about 2 eV wider than the measured one, and in 44 magnetic insulators of 3d metals it missed by 0.7 eV on average.", "The remaining notes are on the crystal's structure and ground state.", "Without a U, the gap in r²SCAN+rVV10 of a compound with moments on an open d shell can be several times too narrow.", "The magnetic orders were compared without spin–orbit coupling, which is strong on Ir, and can change which is lowest.", "r²SCAN+rVV10 can choose the wrong magnetic order, or give one to a crystal that really has none."], "caution": "Some of these results are doubtful; see the notes after them.", "structure": {"cell": {"a": 6.283, "c": 13.58}, "sites": [["K", "2b", 0, 0, 0], ["Li", "2c", "1/3", "2/3", 0.25], ["Ir", "2d", "2/3", "1/3", 0.25], ["Cl", "12i", 0.022, 0.3757, 0.6505]], "relaxed_in": "r²SCAN+rVV10", "starting_structure": "a calculated one from the Alexandria database"}, "values": {"refractive_index_at_long_wavelengths": 2.13, "electronic_permittivity": 4.56, "refractive_index_at_589_nm": 1.71, "refractive_index_at_589_nm_by_polarisation": {"across c": 1.61, "along c": 1.89}, "birefringence_at_long_wavelengths": 0.301, "birefringence_at_589_nm": 0.375, "abbe_number": null, "onset_of_direct_absorption_at_1_per_μm_eV": 1.29, "onset_above_band_gap_eV": 0.01, "onset_of_direct_absorption_at_10_per_μm_eV": 1.35, "direct_absorption_at_589_nm_per_μm": 0, "efficiency_of_an_ideal_solar_cell_0.5_μm_thick_by_direct_absorption_percent": 21.0}, "ground_state": {"method": "r²SCAN+rVV10", "program": "dft", "energy_above_hull_meV_per_atom": 49, "magnetic_order": "ferromagnetic", "kind_of_order_is_decided_in_this_method": false}, "notes_on_the_results": {"notes": ["Every transition is moved up by 1.12 eV, which makes the least direct gap 1.28 eV, as in HSE06. That is also its band gap.", "The transition across r²SCAN+rVV10's least direct gap, at M, is weak: its Kane energy 2|p|²/m is 0.01 eV, as a mean over polarisations (0.01 across c and 0.03 along c). That is summed over the 2 transitions within about 0.03 eV of the lowest. No transition at that point up to 3.0 eV higher has a mean Kane energy of 1 eV. But absorption is strong just above that gap, so the transition across the least direct gap doesn't describe the edge.", "The polarisations' onsets lie close together: their spread, from where one reaches 1 per μm to where all do, is 0.02 eV.", "Up to 8 eV, the mean ε₂, smoothed by 0.1 eV, has 6 peaks, of which the lowest in energy and the most prominent are 6.6 at 1.5 eV, 1.9 at 3.3 eV, 4.0 at 5.8 eV and 7.2 at 7.2 eV.", "The mean index rises by 0.5131 from 656 to 486 nm, for an Abbe number of 1.4, which doesn't count, since the crystal absorbs at or near those wavelengths.", "Sunlight (AM1.5G) offers 36.3 mA/cm² above the band gap of 1.28 eV, of which a film 500 nm thick on a mirror, with no reflection at its front, absorbs 23.4. With only the radiative loss of a perfect absorber with that gap, a film's efficiency would be 21.0%. That is as uncertain as the absorption near the edge.", "The shift exceeds the gap that it corrects, so the strength of the absorption near the edge is uncertain. Where that absorption is strong, the index is uncertain too, even at long wavelengths. In a magnet one shift for all transitions is crude, and those within an ion's own shell, which colour many such crystals, are missing. Its magnetic order, with its orbitals, has less symmetry than the given structure, and so adds to any difference between polarisations. Domains, or warmth, would average that part out. If p, d or f levels of Ir form a band edge, spin–orbit coupling mixes them, which can brighten a weak or forbidden transition, though not one that parity forbids.", "The order of its spins splits polarisations that the given structure makes alike, so the spread of the onsets is unsure, and the birefringence may owe something to that order.", "The remaining notes are on the crystal's structure and ground state.", "The magnetic order is undecided, since the lowest states are too close to rank with confidence.", "A distortion to a lower symmetry strains the crystal by up to 0.9% and shifts atoms by up to 0.06 Å, which is averaged out in the structure that is given."]}, "run_times": {"this_property": ["HSE06 single point with band energies (18 atoms, 24 k-points, bands at 4 k-points, spin-polarised): 73 s on 16 vCPUs (Intel Xeon).", "r²SCAN+rVV10 single point with independent-particle optics (18 atoms, 96 k-points, 48-point k-mesh for the optics, 166 bands, k·p interpolation between the k-points, spin-polarised): 40 s on 16 vCPUs (Intel Xeon).", "r²SCAN+rVV10 single point with independent-particle optics (18 atoms, 96 k-points, 1 k-point for the optics, 33 empty bands, spin-polarised): 73 s on 16 vCPUs (Intel Xeon).", "Together these used 50 vCPU-minutes."]}}